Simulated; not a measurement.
{"series": "Hf0.5Zr0.5O2 with 2 Sc on cation sites and 1 anion vacancy, in a cell of 32 formula units, as a (001) film", "what_changes": "the strain", "about": "These values are gathered from the members' own records, and the series may have further members that aren't given here. A pair of members is compared in the methods that have both. The methods disagree on it if two put it in opposite orders, each by more than any stated margin, and it's otherwise too close to tell if one is within that margin. Signs are counted likewise. A percentage is null where the mean size is within the margin. Agreement between methods doesn't show that they're right.", "quantities": [{"quantity": "the monoclinic (P2₁/c) phase's energy over that of the polar phase in the film's named orientation, in meV per formula unit", "methods_and_checks": ["DFT, from structures that the learned potential PET-MAD proposed. Each semilocal functional has its own relaxations, and any other method is a single point on those of r²SCAN+rVV10. A film is a bulk cell, strained from its own composition's stress-free polar phase. This phase takes its lowest orientation on that plane in r²SCAN+rVV10, while the polar one that it's set against isn't turned. The other methods mostly keep that orientation, which needn't be their lowest. The nearest checks against measurements follow, for r²SCAN+rVV10. The tetragonal phase's energy over the monoclinic's at 0 K, against the heats of that change in hot HfO2 and ZrO2: 28% too high on 2 values (mark 30%); the change is 98% off. This missed our marks. Whether the dopants with which one lab found a high remanent polarisation (Y, La, Sr, Ba, Nd, Sm and Er) favour polar over monoclinic HfO2, at 6.25%, more than those with a low one (Al, Ga, In, Mg, Co and Ni): 42 of 42 pairs go the right way. This met our marks. The order within either group wasn't tested. Which way HfO2's phases move with more Y, Sr, Ba, Mg or Ce, against experiment: 5 of 6 go the right way. This met our marks. The wrong one is Mg's."], "members": [{"member": "-3%", "r²SCAN+rVV10": -28.6, "r²SCAN": -44.2, "PBEsol": -42.9, "LDA": -29.9, "HSE06": -50.2}, {"member": "-2%", "r²SCAN+rVV10": -28.2, "r²SCAN": -43.2, "PBEsol": -42.9, "LDA": -30.5, "HSE06": -50.0}, {"member": "-1%", "r²SCAN+rVV10": -29.7, "r²SCAN": -44.1, "PBEsol": -44.9, "LDA": -33.2, "HSE06": -51.5}, {"member": "0%", "r²SCAN+rVV10": -32.9, "r²SCAN": -46.5, "PBEsol": -48.5, "LDA": -37.7, "HSE06": -54.6}, {"member": "1%", "r²SCAN+rVV10": -37.2, "r²SCAN": -49.6, "PBEsol": -53.1, "LDA": -43.5, "HSE06": -58.4}, {"member": "2%", "r²SCAN+rVV10": -71.5, "r²SCAN": -87.2, "PBEsol": -86.6, "LDA": -76.3, "HSE06": -96.6}, {"member": "3%", "r²SCAN+rVV10": -104.3, "r²SCAN": -117.0, "PBEsol": -118.2, "LDA": -111.2, "HSE06": -125.9}], "agreement": {"margin": 2.0, "all methods": {"on_each_member's_sign": {"agree": 7, "disagree": 0}, "on_each_pair's_order": {"agree": 18, "disagree": 0, "too_close_to_tell": 3}}, "r²SCAN against r²SCAN+rVV10": {"on_each_member's_sign": {"agree": 7, "disagree": 0}, "on_each_pair's_order": {"agree": 18, "disagree": 0, "too_close_to_tell": 3}, "mean_difference": -14.2, "mean_absolute_difference_as_percent_of_the_mean_size": 29.9, "mean_absolute_difference_in_changes_between_members_as_percent_of_their_mean_size": 5.3}, "PBEsol against r²SCAN+rVV10": {"on_each_member's_sign": {"agree": 7, "disagree": 0}, "on_each_pair's_order": {"agree": 18, "disagree": 0, "too_close_to_tell": 3}, "mean_difference": -15.0, "mean_absolute_difference_as_percent_of_the_mean_size": 31.5, "mean_absolute_difference_in_changes_between_members_as_percent_of_their_mean_size": 2.8}, "LDA against r²SCAN+rVV10": {"on_each_member's_sign": {"agree": 7, "disagree": 0}, "on_each_pair's_order": {"agree": 18, "disagree": 0, "too_close_to_tell": 3}, "mean_difference": -4.27, "mean_absolute_difference_as_percent_of_the_mean_size": 9.0, "mean_absolute_difference_in_changes_between_members_as_percent_of_their_mean_size": 8.1}, "HSE06 against r²SCAN+rVV10": {"on_each_member's_sign": {"agree": 7, "disagree": 0}, "on_each_pair's_order": {"agree": 18, "disagree": 0, "too_close_to_tell": 3}, "mean_difference": -22.1, "mean_absolute_difference_as_percent_of_the_mean_size": 46.6, "mean_absolute_difference_in_changes_between_members_as_percent_of_their_mean_size": 3.8}}}, {"quantity": "the tetragonal (P4₂/nmc) phase's energy over that of the polar phase in the film's named orientation, in meV per formula unit", "methods_and_checks": ["DFT, from structures that the learned potential PET-MAD proposed. Each semilocal functional has its own relaxations, and any other method is a single point on those of r²SCAN+rVV10. A film is a bulk cell, strained from its own composition's stress-free polar phase. This phase takes its lowest orientation on that plane in r²SCAN+rVV10, while the polar one that it's set against isn't turned. The other methods mostly keep that orientation, which needn't be their lowest. The nearest checks against measurements follow, for r²SCAN+rVV10. The tetragonal phase's energy over the monoclinic's at 0 K, against the heats of that change in hot HfO2 and ZrO2: 28% too high on 2 values (mark 30%); the change is 98% off. This missed our marks. Whether the dopants with which one lab found a high remanent polarisation (Y, La, Sr, Ba, Nd, Sm and Er) favour polar over monoclinic HfO2, at 6.25%, more than those with a low one (Al, Ga, In, Mg, Co and Ni): 42 of 42 pairs go the right way. This met our marks. The order within either group wasn't tested. Which way HfO2's phases move with more Y, Sr, Ba, Mg or Ce, against experiment: 5 of 6 go the right way. This met our marks. The wrong one is Mg's."], "members": [{"member": "-3%", "r²SCAN+rVV10": -2.1, "r²SCAN": 3.6, "PBEsol": -2.3, "LDA": -19.3, "HSE06": -3.1}, {"member": "-2%", "r²SCAN+rVV10": 24.5, "r²SCAN": 31.2, "PBEsol": 22.4, "LDA": 4.6, "HSE06": 25.7}, {"member": "-1%", "r²SCAN+rVV10": 33.3, "r²SCAN": 38.3, "PBEsol": 32.0, "LDA": 18.1, "HSE06": 35.4}, {"member": "0%", "r²SCAN+rVV10": 40.4, "r²SCAN": 43.3, "PBEsol": 39.7, "LDA": 30.3, "HSE06": 42.6}, {"member": "1%", "note": "No value, as the tetragonal phase relaxed to a structure nearer to the polar phase."}, {"member": "2%", "note": "No value, as the tetragonal phase relaxed to a structure nearer to the polar phase."}, {"member": "3%", "note": "No value, as the tetragonal phase relaxed to a structure nearer to the polar phase."}], "agreement": {"margin": 2.0, "all methods": {"on_each_member's_sign": {"agree": 3, "disagree": 1}, "on_each_pair's_order": {"agree": 6, "disagree": 0}}, "r²SCAN against r²SCAN+rVV10": {"on_each_member's_sign": {"agree": 3, "disagree": 1}, "on_each_pair's_order": {"agree": 6, "disagree": 0}, "mean_difference": 5.07, "mean_absolute_difference_as_percent_of_the_mean_size": 20.2, "mean_absolute_difference_in_changes_between_members_as_percent_of_their_mean_size": 8.9}, "PBEsol against r²SCAN+rVV10": {"on_each_member's_sign": {"agree": 4, "disagree": 0}, "on_each_pair's_order": {"agree": 6, "disagree": 0}, "mean_difference": -1.07, "mean_absolute_difference_as_percent_of_the_mean_size": 4.3, "mean_absolute_difference_in_changes_between_members_as_percent_of_their_mean_size": 4.6}, "LDA against r²SCAN+rVV10": {"on_each_member's_sign": {"agree": 4, "disagree": 0}, "on_each_pair's_order": {"agree": 6, "disagree": 0}, "mean_difference": -15.6, "mean_absolute_difference_as_percent_of_the_mean_size": 62.2, "mean_absolute_difference_in_changes_between_members_as_percent_of_their_mean_size": 23.0}, "HSE06 against r²SCAN+rVV10": {"on_each_member's_sign": {"agree": 4, "disagree": 0}, "on_each_pair's_order": {"agree": 6, "disagree": 0}, "mean_difference": 1.13, "mean_absolute_difference_as_percent_of_the_mean_size": 6.5, "mean_absolute_difference_in_changes_between_members_as_percent_of_their_mean_size": 7.7}}}, {"quantity": "the best-oriented polar phase's energy over that of the polar phase in the film's named orientation, in meV per formula unit", "methods_and_checks": ["DFT, from structures that the learned potential PET-MAD proposed. Each semilocal functional has its own relaxations, and any other method is a single point on those of r²SCAN+rVV10. A film is a bulk cell, strained from its own composition's stress-free polar phase. This phase takes its lowest orientation on that plane in r²SCAN+rVV10, while the polar one that it's set against isn't turned. The other methods mostly keep that orientation, which needn't be their lowest. The nearest checks against measurements follow, for r²SCAN+rVV10. The tetragonal phase's energy over the monoclinic's at 0 K, against the heats of that change in hot HfO2 and ZrO2: 28% too high on 2 values (mark 30%); the change is 98% off. This missed our marks. Whether the dopants with which one lab found a high remanent polarisation (Y, La, Sr, Ba, Nd, Sm and Er) favour polar over monoclinic HfO2, at 6.25%, more than those with a low one (Al, Ga, In, Mg, Co and Ni): 42 of 42 pairs go the right way. This met our marks. The order within either group wasn't tested. Which way HfO2's phases move with more Y, Sr, Ba, Mg or Ce, against experiment: 5 of 6 go the right way. This met our marks. The wrong one is Mg's."], "members": [{"member": "-3%", "r²SCAN+rVV10": -63.2, "r²SCAN": -60.9, "PBEsol": -59.9, "LDA": -63.0, "HSE06": -64.7}, {"member": "-2%", "r²SCAN+rVV10": -25.6, "r²SCAN": -24.4, "PBEsol": -24.3, "LDA": -25.9, "HSE06": -28.6}, {"member": "-1%", "r²SCAN+rVV10": 0.0, "r²SCAN": 0.0, "PBEsol": 0.0, "LDA": 0.0, "HSE06": 0.0}, {"member": "0%", "r²SCAN+rVV10": 0.0, "r²SCAN": 0.0, "PBEsol": 0.0, "LDA": 0.0, "HSE06": 0.0}, {"member": "1%", "r²SCAN+rVV10": -5.6, "r²SCAN": -5.5, "PBEsol": -5.2, "LDA": -5.1, "HSE06": -4.6}, {"member": "2%", "r²SCAN+rVV10": -14.6, "r²SCAN": -14.5, "PBEsol": -13.3, "LDA": -13.1, "HSE06": -13.4}, {"member": "3%", "r²SCAN+rVV10": -25.0, "r²SCAN": -24.6, "PBEsol": -22.7, "LDA": -22.8, "HSE06": -23.6}], "agreement": {"margin": 2.0, "all methods": {"on_each_member's_sign": {"agree": 5, "disagree": 0, "too_close_to_tell": 2}, "on_each_pair's_order": {"agree": 19, "disagree": 0, "too_close_to_tell": 2}}, "r²SCAN against r²SCAN+rVV10": {"on_each_member's_sign": {"agree": 5, "disagree": 0, "too_close_to_tell": 2}, "on_each_pair's_order": {"agree": 19, "disagree": 0, "too_close_to_tell": 2}, "mean_difference": 0.586, "mean_absolute_difference_as_percent_of_the_mean_size": 3.1, "mean_absolute_difference_in_changes_between_members_as_percent_of_their_mean_size": 3.7}, "PBEsol against r²SCAN+rVV10": {"on_each_member's_sign": {"agree": 5, "disagree": 0, "too_close_to_tell": 2}, "on_each_pair's_order": {"agree": 19, "disagree": 0, "too_close_to_tell": 2}, "mean_difference": 1.23, "mean_absolute_difference_as_percent_of_the_mean_size": 6.4, "mean_absolute_difference_in_changes_between_members_as_percent_of_their_mean_size": 5.9}, "LDA against r²SCAN+rVV10": {"on_each_member's_sign": {"agree": 5, "disagree": 0, "too_close_to_tell": 2}, "on_each_pair's_order": {"agree": 19, "disagree": 0, "too_close_to_tell": 2}, "mean_difference": 0.586, "mean_absolute_difference_as_percent_of_the_mean_size": 3.5, "mean_absolute_difference_in_changes_between_members_as_percent_of_their_mean_size": 4.2}, "HSE06 against r²SCAN+rVV10": {"on_each_member's_sign": {"agree": 5, "disagree": 0, "too_close_to_tell": 2}, "on_each_pair's_order": {"agree": 19, "disagree": 0, "too_close_to_tell": 2}, "mean_difference": -0.129, "mean_absolute_difference_as_percent_of_the_mean_size": 6.0, "mean_absolute_difference_in_changes_between_members_as_percent_of_their_mean_size": 7.5}}}, {"quantity": "the polar phase's gap, in eV", "methods_and_checks": ["DFT, from structures that the learned potential PET-MAD proposed. Each semilocal functional has its own relaxations, and any other method is a single point on those of r²SCAN+rVV10. A film is a bulk cell, strained from its own composition's stress-free polar phase. The gap counts a defect's level. The nearest checks against measurements follow. The HSE06 gap, against a film of Hf0.5Zr0.5O2: 6% too high on 1 value (mark 10%). This met our marks."], "members": [{"member": "-3%", "r²SCAN+rVV10": 3.86, "r²SCAN": 3.94, "PBEsol": 3.45, "LDA": 3.42, "HSE06": 5.01}, {"member": "-2%", "r²SCAN+rVV10": 3.88, "r²SCAN": 3.96, "PBEsol": 3.48, "LDA": 3.44, "HSE06": 5.03}, {"member": "-1%", "r²SCAN+rVV10": 3.89, "r²SCAN": 3.96, "PBEsol": 3.49, "LDA": 3.45, "HSE06": 5.03}, {"member": "0%", "r²SCAN+rVV10": 3.88, "r²SCAN": 3.95, "PBEsol": 3.49, "LDA": 3.45, "HSE06": 5.03}, {"member": "1%", "r²SCAN+rVV10": 3.86, "r²SCAN": 3.94, "PBEsol": 3.48, "LDA": 3.44, "HSE06": 5.01}, {"member": "2%", "r²SCAN+rVV10": 3.85, "r²SCAN": 3.94, "PBEsol": 3.48, "LDA": 3.43, "HSE06": 5.0}, {"member": "3%", "r²SCAN+rVV10": 3.86, "r²SCAN": 3.97, "PBEsol": 3.5, "LDA": 3.43, "HSE06": 5.01}], "agreement": {"margin": 0.03, "all methods": {"on_each_member's_sign": {"agree": 7, "disagree": 0}, "on_each_pair's_order": {"agree": 0, "disagree": 0, "too_close_to_tell": 21}}, "r²SCAN against r²SCAN+rVV10": {"on_each_member's_sign": {"agree": 7, "disagree": 0}, "on_each_pair's_order": {"agree": 0, "disagree": 0, "too_close_to_tell": 21}, "mean_difference": 0.0829, "mean_absolute_difference_as_percent_of_the_mean_size": 2.1, "mean_absolute_difference_in_changes_between_members_as_percent_of_their_mean_size": null}, "PBEsol against r²SCAN+rVV10": {"on_each_member's_sign": {"agree": 7, "disagree": 0}, "on_each_pair's_order": {"agree": 0, "disagree": 0, "too_close_to_tell": 21}, "mean_difference": -0.387, "mean_absolute_difference_as_percent_of_the_mean_size": 10.0, "mean_absolute_difference_in_changes_between_members_as_percent_of_their_mean_size": null}, "LDA against r²SCAN+rVV10": {"on_each_member's_sign": {"agree": 7, "disagree": 0}, "on_each_pair's_order": {"agree": 0, "disagree": 0, "too_close_to_tell": 21}, "mean_difference": -0.431, "mean_absolute_difference_as_percent_of_the_mean_size": 11.2, "mean_absolute_difference_in_changes_between_members_as_percent_of_their_mean_size": null}, "HSE06 against r²SCAN+rVV10": {"on_each_member's_sign": {"agree": 7, "disagree": 0}, "on_each_pair's_order": {"agree": 0, "disagree": 0, "too_close_to_tell": 21}, "mean_difference": 1.15, "mean_absolute_difference_as_percent_of_the_mean_size": 29.7, "mean_absolute_difference_in_changes_between_members_as_percent_of_their_mean_size": null}}}, {"quantity": "the barrier to uniform reversal by the tetragonal structure, in meV per formula unit", "methods_and_checks": ["DFT, from structures that the learned potential PET-MAD proposed. Each semilocal functional has its own relaxations, and any other method is a single point on those of r²SCAN+rVV10. A film is a bulk cell, strained from its own composition's stress-free polar phase. A barrier is its top over the starting state, so it leaves out the larger climb from any lower structure on the way. Barriers have no measured values. The nearest checks against measurements follow, for r²SCAN+rVV10. The steepest slope of a uniform reversal's energy against its polarisation, on the route where it's least, against the coercive fields along c of (111) HfO2 films with Ce, Y or Zr: 7.7 times as large on 5 values (mark 50%). This missed our marks. Films switch by nuclei and moving walls."], "members": [{"member": "-3%", "r²SCAN+rVV10": 48.5, "r²SCAN": 49.4, "PBEsol": 44.3, "LDA": 38.4, "HSE06": 43.8}, {"member": "-2%", "r²SCAN+rVV10": 47.7, "r²SCAN": 48.7, "PBEsol": 44.4, "LDA": 39.1, "HSE06": 44.2}, {"member": "-1%", "r²SCAN+rVV10": 48.1, "r²SCAN": 49.0, "PBEsol": 45.6, "LDA": 41.3, "HSE06": 45.6}, {"member": "0%", "r²SCAN+rVV10": 48.9, "r²SCAN": 50.5, "PBEsol": 47.3, "LDA": 44.4, "HSE06": 47.3}, {"member": "1%", "note": "Its own record lists a doubt. In r²SCAN the band by the tetragonal structure settled on another way than in r²SCAN+rVV10, so its top (49.0 meV per formula unit) isn't counted as this route's barrier. In PBEsol the band by the tetragonal structure settled on another way than in r²SCAN+rVV10, so its top (48.2 meV per formula unit) isn't counted as this route's barrier.", "r²SCAN+rVV10": 49.7, "LDA": 48.3, "HSE06": 48.6}, {"member": "2%", "note": "Its own record lists a doubt. In r²SCAN the band by the tetragonal structure doubles back, so its top (26.0 meV per formula unit) isn't counted as this route's barrier. In PBEsol the band by the tetragonal structure doubles back, so its top (30.5 meV per formula unit) isn't counted as this route's barrier.", "r²SCAN+rVV10": 38.5, "LDA": 44.3, "HSE06": 25.3}, {"member": "3%", "note": "No value, for a reason that its own record gives."}], "agreement": {"margin": 2.0, "all methods": {"on_each_member's_sign": {"agree": 6, "disagree": 0}, "on_each_pair's_order": {"agree": 1, "disagree": 3, "too_close_to_tell": 11}}, "LDA against r²SCAN+rVV10": {"on_each_member's_sign": {"agree": 6, "disagree": 0}, "on_each_pair's_order": {"agree": 1, "disagree": 3, "too_close_to_tell": 11}, "mean_difference": -4.27, "mean_absolute_difference_as_percent_of_the_mean_size": 13.2, "mean_absolute_difference_in_changes_between_members_as_percent_of_their_mean_size": 172.3}, "HSE06 against r²SCAN+rVV10": {"on_each_member's_sign": {"agree": 6, "disagree": 0}, "on_each_pair's_order": {"agree": 5, "disagree": 0, "too_close_to_tell": 10}, "mean_difference": -4.43, "mean_absolute_difference_as_percent_of_the_mean_size": 9.5, "mean_absolute_difference_in_changes_between_members_as_percent_of_their_mean_size": 118.0}, "r²SCAN against r²SCAN+rVV10": {"on_each_member's_sign": {"agree": 4, "disagree": 0}, "on_each_pair's_order": {"agree": 0, "disagree": 0, "too_close_to_tell": 6}, "mean_difference": 1.1, "mean_absolute_difference_as_percent_of_the_mean_size": 2.3, "mean_absolute_difference_in_changes_between_members_as_percent_of_their_mean_size": null}, "PBEsol against r²SCAN+rVV10": {"on_each_member's_sign": {"agree": 4, "disagree": 0}, "on_each_pair's_order": {"agree": 0, "disagree": 0, "too_close_to_tell": 6}, "mean_difference": -2.9, "mean_absolute_difference_as_percent_of_the_mean_size": 6.0, "mean_absolute_difference_in_changes_between_members_as_percent_of_their_mean_size": null}}}, {"quantity": "the barrier to uniform reversal across the cation planes, in meV per formula unit", "methods_and_checks": ["DFT, from structures that the learned potential PET-MAD proposed. Each semilocal functional has its own relaxations, and any other method is a single point on those of r²SCAN+rVV10. A film is a bulk cell, strained from its own composition's stress-free polar phase. A barrier is its top over the starting state, so it leaves out the larger climb from any lower structure on the way. Barriers have no measured values. The nearest checks against measurements follow, for r²SCAN+rVV10. The steepest slope of a uniform reversal's energy against its polarisation, on the route where it's least, against the coercive fields along c of (111) HfO2 films with Ce, Y or Zr: 7.7 times as large on 5 values (mark 50%). This missed our marks. Films switch by nuclei and moving walls."], "members": [{"member": "-3%", "r²SCAN+rVV10": 108.0, "r²SCAN": 116.3, "PBEsol": 105.5, "LDA": 104.4, "HSE06": 126.2}, {"member": "-2%", "r²SCAN+rVV10": 133.3, "r²SCAN": 143.0, "PBEsol": 130.9, "LDA": 130.2, "HSE06": 155.1}, {"member": "-1%", "r²SCAN+rVV10": 148.1, "r²SCAN": 157.4, "PBEsol": 147.4, "LDA": 145.0, "HSE06": 173.0}, {"member": "0%", "r²SCAN+rVV10": 151.7, "r²SCAN": 162.4, "PBEsol": 152.5, "LDA": 150.2, "HSE06": 179.6}, {"member": "1%", "r²SCAN+rVV10": 152.5, "r²SCAN": 165.8, "PBEsol": 153.0, "LDA": 147.5, "HSE06": 183.7}, {"member": "2%", "r²SCAN+rVV10": 153.7, "r²SCAN": 170.1, "PBEsol": 153.6, "LDA": 143.5, "HSE06": 188.4}, {"member": "3%", "r²SCAN+rVV10": 157.7, "r²SCAN": 178.4, "PBEsol": 156.6, "LDA": 141.0, "HSE06": 196.9}], "agreement": {"margin": 2.0, "all methods": {"on_each_member's_sign": {"agree": 7, "disagree": 0}, "on_each_pair's_order": {"agree": 13, "disagree": 7, "too_close_to_tell": 1}}, "r²SCAN against r²SCAN+rVV10": {"on_each_member's_sign": {"agree": 7, "disagree": 0}, "on_each_pair's_order": {"agree": 18, "disagree": 0, "too_close_to_tell": 3}, "mean_difference": 12.6, "mean_absolute_difference_as_percent_of_the_mean_size": 8.8, "mean_absolute_difference_in_changes_between_members_as_percent_of_their_mean_size": 28.3}, "PBEsol against r²SCAN+rVV10": {"on_each_member's_sign": {"agree": 7, "disagree": 0}, "on_each_pair's_order": {"agree": 18, "disagree": 0, "too_close_to_tell": 3}, "mean_difference": -0.786, "mean_absolute_difference_as_percent_of_the_mean_size": 0.8, "mean_absolute_difference_in_changes_between_members_as_percent_of_their_mean_size": 8.6}, "LDA against r²SCAN+rVV10": {"on_each_member's_sign": {"agree": 7, "disagree": 0}, "on_each_pair's_order": {"agree": 13, "disagree": 4, "too_close_to_tell": 4}, "mean_difference": -6.17, "mean_absolute_difference_as_percent_of_the_mean_size": 4.3, "mean_absolute_difference_in_changes_between_members_as_percent_of_their_mean_size": 31.8}, "HSE06 against r²SCAN+rVV10": {"on_each_member's_sign": {"agree": 7, "disagree": 0}, "on_each_pair's_order": {"agree": 18, "disagree": 0, "too_close_to_tell": 3}, "mean_difference": 28.3, "mean_absolute_difference_as_percent_of_the_mean_size": 19.7, "mean_absolute_difference_in_changes_between_members_as_percent_of_their_mean_size": 48.9}}}, {"quantity": "the barrier on the lowest free path found, in meV per formula unit", "methods_and_checks": ["DFT, from structures that the learned potential PET-MAD proposed. Each semilocal functional has its own relaxations, and any other method is a single point on those of r²SCAN+rVV10. A film is a bulk cell, strained from its own composition's stress-free polar phase. A barrier is its top over the starting state, so it leaves out the larger climb from any lower structure on the way. On a free path the rows of atoms needn't reverse in step, so its barrier depends on the cell's size. The main method is r²SCAN+rVV10. The other methods have only the saddle that is highest in the main one. Barriers have no measured values. The nearest checks against measurements follow, for r²SCAN+rVV10. The steepest slope of a uniform reversal's energy against its polarisation, on the route where it's least, against the coercive fields along c of (111) HfO2 films with Ce, Y or Zr: 7.7 times as large on 5 values (mark 50%). This missed our marks. Films switch by nuclei and moving walls."], "members": [{"member": "-3%", "note": "Its own record lists a doubt. In PET-MAD the free path passes through a structure 44 meV per formula unit below both polar states. The barrier that is given counts from the start, and the climb out of that structure is larger.", "r²SCAN+rVV10": 26.2, "r²SCAN": 25.9, "PBEsol": 24.4, "LDA": 26.2, "HSE06": 27.5}, {"member": "-2%", "note": "Its own record lists a doubt. In PET-MAD the free path passes through a structure 43 meV per formula unit below both polar states. The barrier that is given counts from the start, and the climb out of that structure is larger.", "r²SCAN+rVV10": 29.2, "r²SCAN": 28.3, "PBEsol": 26.9, "LDA": 30.6, "HSE06": 30.7}, {"member": "-1%", "note": "Its own record lists a doubt. In PET-MAD the free path passes through a structure 44 meV per formula unit below both polar states. The barrier that is given counts from the start, and the climb out of that structure is larger.", "r²SCAN+rVV10": 31.4, "r²SCAN": 30.7, "PBEsol": 28.8, "LDA": 32.1, "HSE06": 32.8}, {"member": "0%", "note": "Its own record lists a doubt. In PET-MAD the free path passes through a structure 46 meV per formula unit below both polar states. The barrier that is given counts from the start, and the climb out of that structure is larger.", "r²SCAN+rVV10": 32.9, "r²SCAN": 32.5, "PBEsol": 29.9, "LDA": 32.6, "HSE06": 34.3}, {"member": "1%", "note": "Its own record lists a doubt. In PET-MAD the free path passes through a structure 41 meV per formula unit below both polar states. The barrier that is given counts from the start, and the climb out of that structure is larger. On the free path HSE06 has only a point at the r²SCAN+rVV10 top, and is much lower there. Its own top may lie elsewhere on that path and be higher.", "r²SCAN+rVV10": 27.8, "r²SCAN": 16.7, "PBEsol": 19.2, "LDA": 30.7, "HSE06": 11.7}, {"member": "2%", "note": "Its own record lists a doubt. In PET-MAD the free path passes through a structure 75 meV per formula unit below both polar states. The barrier that is given counts from the start, and the climb out of that structure is larger. On the free path HSE06 has only a point at the r²SCAN+rVV10 top, and is much lower there. Its own top may lie elsewhere on that path and be higher.", "r²SCAN+rVV10": 14.8, "r²SCAN": 9.0, "PBEsol": 12.8, "LDA": 19.4, "HSE06": 7.0}, {"member": "3%", "note": "Its rows are in step at its top. Its own record lists a doubt. In PET-MAD the free path passes through a structure 106 meV per formula unit below both polar states. The barrier that is given counts from the start, and the climb out of that structure is larger. The structure found as the free path's top lies no higher than an end of its path in HSE06 (-0.4 meV per formula unit), so it's no top there, and isn't given as a barrier.", "r²SCAN+rVV10": 5.3, "r²SCAN": 1.6, "PBEsol": 4.6, "LDA": 10.1}], "agreement": {"margin": 2.0, "all methods": {"on_each_member's_sign": {"agree": 6, "disagree": 0, "too_close_to_tell": 1}, "on_each_pair's_order": {"agree": 14, "disagree": 1, "too_close_to_tell": 6}}, "r²SCAN against r²SCAN+rVV10": {"on_each_member's_sign": {"agree": 6, "disagree": 0, "too_close_to_tell": 1}, "on_each_pair's_order": {"agree": 18, "disagree": 0, "too_close_to_tell": 3}, "mean_difference": -3.27, "mean_absolute_difference_as_percent_of_the_mean_size": 13.7, "mean_absolute_difference_in_changes_between_members_as_percent_of_their_mean_size": 38.8}, "PBEsol against r²SCAN+rVV10": {"on_each_member's_sign": {"agree": 7, "disagree": 0}, "on_each_pair's_order": {"agree": 17, "disagree": 0, "too_close_to_tell": 4}, "mean_difference": -3.0, "mean_absolute_difference_as_percent_of_the_mean_size": 12.5, "mean_absolute_difference_in_changes_between_members_as_percent_of_their_mean_size": 22.4}, "LDA against r²SCAN+rVV10": {"on_each_member's_sign": {"agree": 7, "disagree": 0}, "on_each_pair's_order": {"agree": 14, "disagree": 0, "too_close_to_tell": 7}, "mean_difference": 2.01, "mean_absolute_difference_as_percent_of_the_mean_size": 8.8, "mean_absolute_difference_in_changes_between_members_as_percent_of_their_mean_size": 22.4}, "HSE06 against r²SCAN+rVV10": {"on_each_member's_sign": {"agree": 6, "disagree": 0}, "on_each_pair's_order": {"agree": 12, "disagree": 0, "too_close_to_tell": 3}, "mean_difference": -3.05, "mean_absolute_difference_as_percent_of_the_mean_size": 18.2, "mean_absolute_difference_in_changes_between_members_as_percent_of_their_mean_size": 107.6}}}, {"quantity": "the polarisation that reverses by the tetragonal structure, in μC/cm²", "methods_and_checks": ["DFT, from structures that the learned potential PET-MAD proposed. Each semilocal functional has its own relaxations, and any other method is a single point on those of r²SCAN+rVV10. A film is a bulk cell, strained from its own composition's stress-free polar phase. The nearest checks against measurements follow, for r²SCAN+rVV10. The polarisation by the tetragonal route, against spontaneous ones inferred from Y-doped HfO2 films: 12% off on 3 values (mark 20%). This met our marks. That polarisation, against √3 times the remanent one of (111) HfO2 films with Ce, Y or Zr: 2.1 times as large on 5 values (mark 20%); the changes are 46% off; 2 of 2 go the right way. This missed our marks. A remanent value counts only the part of a film that is polar and switches."], "members": [{"member": "-3%", "r²SCAN+rVV10": 58.9, "r²SCAN": 57.7, "PBEsol": 59.2, "LDA": 59.8}, {"member": "-2%", "r²SCAN+rVV10": 55.8, "r²SCAN": 54.6, "PBEsol": 56.3, "LDA": 57.4}, {"member": "-1%", "r²SCAN+rVV10": 52.9, "r²SCAN": 51.5, "PBEsol": 53.5, "LDA": 55.0}, {"member": "0%", "r²SCAN+rVV10": 50.1, "r²SCAN": 48.4, "PBEsol": 50.7, "LDA": 52.6}, {"member": "1%", "r²SCAN+rVV10": 46.9, "r²SCAN": 44.9, "PBEsol": 47.6, "LDA": 50.0}, {"member": "2%", "r²SCAN+rVV10": 43.2, "r²SCAN": 40.6, "PBEsol": 43.9, "LDA": 47.1}, {"member": "3%", "r²SCAN+rVV10": 38.5, "r²SCAN": 35.2, "PBEsol": 39.3, "LDA": 43.6}], "agreement": {"margin": 0.3, "all methods": {"on_each_member's_sign": {"agree": 7, "disagree": 0}, "on_each_pair's_order": {"agree": 21, "disagree": 0}}, "r²SCAN against r²SCAN+rVV10": {"on_each_member's_sign": {"agree": 7, "disagree": 0}, "on_each_pair's_order": {"agree": 21, "disagree": 0}, "mean_difference": -1.91, "mean_absolute_difference_as_percent_of_the_mean_size": 3.9, "mean_absolute_difference_in_changes_between_members_as_percent_of_their_mean_size": 10.5}, "PBEsol against r²SCAN+rVV10": {"on_each_member's_sign": {"agree": 7, "disagree": 0}, "on_each_pair's_order": {"agree": 21, "disagree": 0}, "mean_difference": 0.6, "mean_absolute_difference_as_percent_of_the_mean_size": 1.2, "mean_absolute_difference_in_changes_between_members_as_percent_of_their_mean_size": 2.2}, "LDA against r²SCAN+rVV10": {"on_each_member's_sign": {"agree": 7, "disagree": 0}, "on_each_pair's_order": {"agree": 21, "disagree": 0}, "mean_difference": 2.74, "mean_absolute_difference_as_percent_of_the_mean_size": 5.5, "mean_absolute_difference_in_changes_between_members_as_percent_of_their_mean_size": 19.7}}}, {"quantity": "the polarisation that reverses across the cation planes, in μC/cm²", "methods_and_checks": ["DFT, from structures that the learned potential PET-MAD proposed. Each semilocal functional has its own relaxations, and any other method is a single point on those of r²SCAN+rVV10. A film is a bulk cell, strained from its own composition's stress-free polar phase. The nearest checks against measurements follow, for r²SCAN+rVV10. The polarisation by the tetragonal route, against spontaneous ones inferred from Y-doped HfO2 films: 12% off on 3 values (mark 20%). This met our marks. That polarisation, against √3 times the remanent one of (111) HfO2 films with Ce, Y or Zr: 2.1 times as large on 5 values (mark 20%); the changes are 46% off; 2 of 2 go the right way. This missed our marks. A remanent value counts only the part of a film that is polar and switches."], "members": [{"member": "-3%", "r²SCAN+rVV10": 65.4, "r²SCAN": 65.9, "PBEsol": 65.5, "LDA": 66.9}, {"member": "-2%", "r²SCAN+rVV10": 65.9, "r²SCAN": 66.5, "PBEsol": 65.8, "LDA": 66.7}, {"member": "-1%", "r²SCAN+rVV10": 66.3, "r²SCAN": 67.1, "PBEsol": 66.1, "LDA": 66.6}, {"member": "0%", "r²SCAN+rVV10": 66.9, "r²SCAN": 67.9, "PBEsol": 66.6, "LDA": 66.6}, {"member": "1%", "r²SCAN+rVV10": 67.8, "r²SCAN": 69.2, "PBEsol": 67.4, "LDA": 66.8}, {"member": "2%", "r²SCAN+rVV10": 69.2, "r²SCAN": 71.2, "PBEsol": 68.9, "LDA": 67.4}, {"member": "3%", "r²SCAN+rVV10": 71.8, "r²SCAN": 74.5, "PBEsol": 71.3, "LDA": 68.7}], "agreement": {"margin": 0.3, "all methods": {"on_each_member's_sign": {"agree": 7, "disagree": 0}, "on_each_pair's_order": {"agree": 11, "disagree": 0, "too_close_to_tell": 10}}, "r²SCAN against r²SCAN+rVV10": {"on_each_member's_sign": {"agree": 7, "disagree": 0}, "on_each_pair's_order": {"agree": 21, "disagree": 0}, "mean_difference": 1.29, "mean_absolute_difference_as_percent_of_the_mean_size": 1.9, "mean_absolute_difference_in_changes_between_members_as_percent_of_their_mean_size": 36.6}, "PBEsol against r²SCAN+rVV10": {"on_each_member's_sign": {"agree": 7, "disagree": 0}, "on_each_pair's_order": {"agree": 19, "disagree": 0, "too_close_to_tell": 2}, "mean_difference": -0.243, "mean_absolute_difference_as_percent_of_the_mean_size": 0.4, "mean_absolute_difference_in_changes_between_members_as_percent_of_their_mean_size": 9.2}, "LDA against r²SCAN+rVV10": {"on_each_member's_sign": {"agree": 7, "disagree": 0}, "on_each_pair's_order": {"agree": 11, "disagree": 0, "too_close_to_tell": 10}, "mean_difference": -0.514, "mean_absolute_difference_as_percent_of_the_mean_size": 1.9, "mean_absolute_difference_in_changes_between_members_as_percent_of_their_mean_size": 74.4}}}]}